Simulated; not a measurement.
{"formula": "C7H11NO4", "space_group": "P2_1", "property": "relaxed structure and formation energy", "method": {"name": "r²SCAN+rVV10", "program": "dft", "known_error": "On molecular and organic crystals with hydrogen in our tests, none with a Hubbard U, it put 14 formation energies 0.1 eV per atom below their measured enthalpies, and made volumes 5% too small, on average. Its competing phases and elements may have used any of our builds. Put on one zero, their energies agreed within 0.13 meV per atom in nine of ten, but about one magnetic run in fifty ended in another state."}, "notes": ["The hull is built from a list of measured and predicted phases of these elements, in the same method. Most of those were relaxed by a learned potential and then loosely by DFT, which in a few left the potential's cell as it was.", "The formation energy leaves out zero-point energy, which matters with so much hydrogen.", "The cohesive energy is relative to free atoms, and not to free molecules.", "An organic compound can lie far above the hull and still keep, since its bonds change only over high barriers.", "The groups are judged by their atoms' distances, and leave out bonds to metals.", "A label such as C1 counts that element's sites, in the structure's order.", "The formation energy is relative to graphite, H₂ molecules, O₂ molecules and N₂ molecules.", "Our list of phases has no other structure of this formula, so none was compared.", "In a crystal of molecules, the gap in r²SCAN+rVV10 was typically 35 to 45% narrower than by G₀W₀ in our tests."], "values": {"formation_energy_eV_per_atom": -0.439, "energy_above_hull_meV_per_atom": 184, "cohesive_energy_eV_per_atom": 4.61, "band_gap_eV": 5.08, "gap_is_direct": true, "least_direct_gap_eV": 5.08, "density_g_per_cm3": 1.62, "volume_Å3_per_atom": 7.72, "magnetic_order": "none", "covalent_groups_of_non_metals_per_formula_unit": {"C7H11NO4": 1}, "dimensions_of_bonding": 0, "is_polar": true, "nearest_neighbours_Å": {"H–O": 0.97, "C–H": 1.09, "C–O": 1.24, "C–N": 1.33}, "neighbours": {"C1, C2 and C4": "1 H at 1.09 to 1.10 Å, 1 O at 1.40 to 1.44 Å and 2 C at 1.53 to 1.54 Å", "C3": "2 H at 1.09 Å (109° apart) and 2 C at 1.53 Å (C–C–C 104°)", "C5": "1 H at 1.10 Å, 1 N at 1.47 Å and 2 C at 1.53 and 1.54 Å", "C6": "2 H at 1.09 Å (108° apart), 1 N at 1.46 Å and 1 C at 1.53 Å (N–C–C 103°)", "C7": "1 O at 1.24 Å, 1 N at 1.33 Å (O–C–N 125°) and 1 C at 1.53 Å", "H1, H2, H3, H4, H5, H7, H9 and H10": "1 C at 1.09 to 1.10 Å", "H6": "1 O at 0.98 Å, facing 1 O at 1.79 Å (O–H···O 173°)", "H8": "1 O at 0.97 Å, facing 1 O at 2.15 Å (O–H···O 124°)", "H11": "1 O at 0.99 Å, facing 1 O at 1.66 Å (O–H···O 165°)", "O1, O2 and O3": "1 H at 0.97 to 0.99 Å and 1 C at 1.40 to 1.44 Å", "O4": "1 C at 1.24 Å", "N": "3 C (1 at 1.33, 1 at 1.46 and 1 at 1.47 Å)"}, "lowest_mixture_of_other_formulas": [{"formula": "H2O", "space_group": "R-3", "share_of_atoms": 0.391, "formation_energy_eV_per_atom": -1.067, "structure_is_from": "the Materials Project"}, {"formula": "NH3·H2O", "space_group": "Pbca", "share_of_atoms": 0.304, "formation_energy_eV_per_atom": -0.675}, {"formula": "C", "share_of_atoms": 0.304}], "energy_above_that_mixture_meV_per_atom": 184}, "measured": ["Measured at 100 K: a = 4.698 Å, b = 14.542 Å, c = 5.527 Å and β = 99.66° (Acta Crystallographica E, 2012; COD 2233821). The relaxed volume is 4.6% smaller. In the measured cell, the relaxed fractional coordinates put every atom but H within 0.09 Å of its measured place, and every H within 0.22 Å. A measured place of H is often rough, above all where it was found with X-rays, which hardly see H and put it too near the atom that it is bonded to.", "Measured: volume 8.09 Å³/atom (100 K, diffraction)."], "structure": {"cell": {"a": 4.596, "b": 14.447, "c": 5.413, "beta": 98.86}, "sites": [["C", "2a", 0.0196, 0, 0.1119], ["C", "2a", 0.0306, 0.7065, 0.3645], ["C", "2a", 0.0753, 0.4145, 0.0478], ["C", "2a", 0.0972, 0.2396, 0.8982], ["C", "2a", 0.1527, 0.3436, 0.8595], ["C", "2a", 0.1745, 0.9607, 0.3607], ["C", "2a", 0.2002, 0.7922, 0.4717], ["H", "2a", 0.0773, 0.7327, 0.9843], ["H", "2a", 0.1141, 0.8891, 0.8718], ["H", "2a", 0.1215, 1.0006, 0.5195], ["H", "2a", 0.1655, 0.0453, 0.0268], ["H", "2a", 0.1538, 0.195, 0.5306], ["H", "2a", 0.233, 0.6013, 0.534], ["H", "2a", 0.2546, 0.4292, 0.1988], ["H", "2a", 0.3148, 0.585, 0.989], ["H", "2a", 0.3781, 0.3527, 0.8207], ["H", "2a", 0.4133, 0.9601, 0.369], ["H", "2a", 0.4371, 0.219, 0.153], ["O", "2a", 0.2064, 0.6271, 0.3645], ["O", "2a", 0.2308, 0.5521, 0.8378], ["O", "2a", 0.3484, 0.1888, 0.996], ["O", "2a", 0.4249, 0.7947, 0.6296], ["N", "2a", 0.0634, 0.8661, 0.3609]], "relaxed_in": "r²SCAN+rVV10", "before_relaxation": {"source": "a measured one from the Crystallography Open Database", "space_group": "P2_1", "cell": {"a": 4.698, "b": 14.542, "c": 5.527, "beta": 99.66}, "sites": [["C", "2a", 0.0078, 0, 0.1142], ["C", "2a", 0.0216, 0.7082, 0.361], ["C", "2a", 0.0872, 0.4153, 0.0436], ["C", "2a", 0.1005, 0.2412, 0.8981], ["C", "2a", 0.158, 0.3441, 0.8599], ["C", "2a", 0.1663, 0.9606, 0.3577], ["C", "2a", 0.189, 0.7934, 0.4697], ["H", "2a", 0.0501, 0.7345, 0.9949], ["H", "2a", 0.0701, 0.8934, 0.8721], ["H", "2a", 0.1191, 0.9958, 0.4992], ["H", "2a", 0.1384, 0.0401, 0.0346], ["H", "2a", 0.1401, 0.1951, 0.5472], ["H", "2a", 0.2222, 0.6054, 0.5016], ["H", "2a", 0.2591, 0.4292, 0.1682], ["H", "2a", 0.3198, 0.5771, 0.9606], ["H", "2a", 0.358, 0.3535, 0.8248], ["H", "2a", 0.378, 0.9614, 0.3633], ["H", "2a", 0.4285, 0.2152, 0.1286], ["O", "2a", 0.1971, 0.6295, 0.3616], ["O", "2a", 0.2367, 0.551, 0.8324], ["O", "2a", 0.347, 0.19, 0.9985], ["O", "2a", 0.4071, 0.7951, 0.6298], ["N", "2a", 0.0577, 0.8666, 0.3573]]}}, "notes_on_the_results": {"notes": ["DFT reaches this structure both by itself and after a learned potential has taken the relaxation's first steps. No distortion of lower symmetry was looked for, except any that an order of spins or orbitals brings, so the crystal may be unstable against one.", "The strongest bonds, judged by their lengths, form separate C₇H₁₁O₄N groups, and the shortest contact between those is H–O at 1.66 Å. Between atoms other than H it is O–O at 2.62 Å.", "No moments survive from a start with parallel spins.", "The band gap is direct, at the zone-boundary point k = (0.5, 0, 0). Here k is in the reciprocal axes of the conventional cell."]}, "run_times": {"relaxation_and_ground_state": ["The learned potential PET-MAD, first guess at the structure, which DFT may not use (46 atoms): 31 s on 4 vCPUs (AMD EPYC).", "r²SCAN+rVV10 single point, 2 runs (46 atoms, 24 k-points, spin-polarised): 12 to 15 s each on 16 vCPUs (AMD EPYC).", "r²SCAN+rVV10 relaxation, 5 runs (46 atoms): from 12 s (18 k-points, 9 steps) to 23 s (112 k-points, 2 steps) on 16 vCPUs, summing to 89 s.", "r²SCAN+rVV10 single point with band energies, 3 runs (46 atoms, 30 k-points): from 14 s (bands at 30 k-points) to 18 s (bands at 72 k-points) on 16 vCPUs, summing to 47 s.", "Together these used 46 vCPU-minutes."]}}